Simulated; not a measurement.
{"formula": "CaAgGa2Al", "space_group": "I-4m2", "property": "orbital make-up of the electronic states", "method": {"name": "r²SCAN, with Löwdin's projections of the states", "program": "our DFT code", "known_error": "In our tests on 61 crystals, our DFT code and VASP agreed within 0.05 eV on a centre and 1 point on a share nine times in ten, but another choice of orbitals often changes a share by 10 to 60% of itself, and typically moves a centre by 0.1 eV, or by 0.3 for an early metal's d and 0.7 for a metal's p."}, "notes": ["Our DFT code projects the states on free atoms' orbitals, made orthogonal by Löwdin's method, and our own script averages over energy, so counts and shares are approximate.", "A shell's centre is the mean energy of the middle 80% of its filled states, over all its element's atoms, and its marks are the means around their 10% and 90% points. Its count includes its share of the bonds, so a formally empty shell has one too.", "Energies are from the Fermi level, and states are counted down to −12 eV, or −17 for Ga 4s, Ga 4p and Al 3p. A shell may have gaps between its marks, so its centre is a mean and needn't be a level. Weight in a distant band can pull a mark far out, and the centre too.", "Densities of states are of both spins, and are converged to about 5%, except beside narrow peaks and in dips. Those at the Fermi level are averaged over about 0.1 eV, so beside a steep edge they take in its tail.", "The rest of the states lies in shells that aren't named, such as most elements' outer s, or in no orbital, as between the atoms. Most metals' empty p shells aren't projected on, so their neighbours' counts and shares take in part of that weight.", "The empty d shell of Ca is projected on for the shares, and not for the counts.", "The d shell of Ca is wide enough to take in part of the neighbours' states, so its weight at the Fermi level can be too high."], "structure": {"cell": {"a": 4.221, "c": 11.153}, "sites": [["Ca", "2a", 0, 0, 0], ["Ag", "2c", 0, 0.5, 0.25], ["Ga", "4e", 0, 0, 0.3896], ["Al", "2d", 0, 0.5, 0.75]], "relaxed_in": "r²SCAN", "starting_structure": "a calculated one from the Alexandria database"}, "values": {"filled_shells": {"Ag 4d": {"electrons_per_atom": 9.7, "centre_eV": -5.29, "lower_mark_eV": -6.1, "upper_mark_eV": -4.1}, "Ga 4s": {"electrons_per_atom": 1.2, "centre_eV": -6.79, "lower_mark_eV": -9.0, "upper_mark_eV": -2.2}, "Ga 4p": {"electrons_per_atom": 2.7, "centre_eV": -2.64, "lower_mark_eV": -6.6, "upper_mark_eV": -0.4}, "Al 3p": {"electrons_per_atom": 2.3, "centre_eV": -3.39, "lower_mark_eV": -7.9, "upper_mark_eV": -0.6}}, "states_at_the_fermi_level_per_eV_per_atom": 0.35, "mean_states_per_eV_per_atom_in_ranges_from_the_fermi_level": {"−1.5 to 0 eV": 0.44, "−0.3 to 0 eV": 0.39, "0 to 0.3 eV": 0.28, "0 to 1.5 eV": 0.21}, "shares_at_the_fermi_level_percent": {"Ga 4p": 53, "Ca 3d": 18, "Al 3p": 13, "Ag 4d": 5, "Ga 4s": 3, "the rest": 7}, "states_at_the_fermi_level_per_eV_per_atom_of_its_element": {"Ca 3d": 0.32, "Ag 4d": 0.087, "Ga 4s": 0.026, "Ga 4p": 0.47, "Al 3p": 0.24}}, "ground_state": {"method": "r²SCAN", "program": "our DFT code", "energy_above_hull_meV_per_atom": 0, "magnetic_order": "none"}, "notes_on_the_results": {"notes": ["Within 1.5 eV of the Fermi level the density of states, per eV and atom and averaged over about 0.1 eV, is highest (0.56) at −1.00 eV. It stays above half of that from −2.98 to +0.18 eV, which reaches beyond those 1.5 eV. Within 1.5 eV of the Fermi level it is lowest (0.18) at +1.25 eV."]}, "run_times": {"this_property": ["Our DFT code, r²SCAN single point with density of states, 2 runs (5 atoms, 9×9×9 k-mesh, 17×17×17 k-mesh for the density of states): 46 to 56 s each on 4 vCPUs (AMD EPYC).", "Of these, the runs added for the analysis of the shells (methods run: r²SCAN) used 3.7 vCPU-minutes.", "Of these, the runs added for the analysis of the Fermi level (methods run: r²SCAN) used 3.1 vCPU-minutes.", "A calculation may also rest on runs that weren't added for it."]}}